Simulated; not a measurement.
{"formula": "Ba3MgTa2O9", "space_group": "P-3m1", "property": "electric field gradients and quadrupole couplings", "method": {"name": "r²SCAN", "program": "dft", "known_error": "In our tests on 74 crystals, 83 quadrupole couplings of various elements lay typically 10% from the measured ones, and within 25% four times in five, though small ones can be far off."}, "notes": ["The gradients are for atoms at rest. Vzz is the tensor's principal value of largest size. A coupling is the size of eQVzz/h, for the isotope's tabulated quadrupole moment Q (Stone, IAEA, INDC(NDS)-0833, 2021). A site's number counts its element's sites in the structure's order.", "Spin–orbit coupling is left out, which can move the gradients at and beside Ta. In our tests it moved some heavy elements' by next to nothing, and Bi's in Bi₂Se₃ by over half.", "The remaining notes are on the crystal's structure and ground state.", "In a wide-gap oxide of Ti, V, Nb, Ta, Mo or W, the gap in r²SCAN is typically 0 to 15% below the measured edge of absorption, by our tests."], "structure": {"cell": {"a": 5.781, "c": 7.102}, "sites": [["Ba", "1a", 0, 0, 0], ["Ba", "2d", "1/3", "2/3", 0.3363], ["Mg", "1b", 0, 0, 0.5], ["Ta", "2d", "1/3", "2/3", 0.823], ["O", "3e", 0.5, 0, 0], ["O", "6i", 0.1719, 0.8281, 0.6752]], "relaxed_in": "r²SCAN", "starting_structure": "a measured one from the Crystallography Open Database"}, "values": {"sites": {"Ba1": {"Vzz_1e21_V_per_m2": -0.86, "asymmetry": 0.0, "isotope": "137Ba", "quadrupole_coupling_size_MHz": 4.89, "highest_NQR_line_MHz": 2.45}, "Ba2": {"Vzz_1e21_V_per_m2": 0.7, "asymmetry": 0.0, "isotope": "137Ba", "quadrupole_coupling_size_MHz": 4.01, "highest_NQR_line_MHz": 2.0}, "Mg": {"Vzz_1e21_V_per_m2": -0.138, "asymmetry": 0.0, "Vzz_axis": "along c", "isotope": "25Mg", "quadrupole_coupling_size_MHz": 0.666, "highest_NQR_line_MHz": 0.2}, "Ta": {"Vzz_1e21_V_per_m2": 3.17, "asymmetry": 0.0, "isotope": "181Ta", "quadrupole_coupling_size_MHz": 243, "highest_NQR_line_MHz": 52.1}, "O1": {"Vzz_1e21_V_per_m2": 2.36, "asymmetry": 0.04, "isotope": "17O", "quadrupole_coupling_size_MHz": 1.46, "highest_NQR_line_MHz": 0.439}, "O2": {"Vzz_1e21_V_per_m2": 0.55, "asymmetry": 0.31, "isotope": "17O", "quadrupole_coupling_size_MHz": 0.338, "highest_NQR_line_MHz": 0.1}}}, "ground_state": {"method": "r²SCAN", "program": "dft", "energy_above_hull_meV_per_atom": 0, "magnetic_order": "none"}, "run_times": {"this_property": ["r²SCAN single point with electric field gradients (15 atoms, 243 k-points): 7 s on 4 vCPUs (AMD EPYC)."]}}